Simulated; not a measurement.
{"formula": "La2PdPtZn4", "space_group": "Amm2", "property": "orbital make-up of the electronic states", "method": {"name": "r²SCAN, with Löwdin's projections of the states", "program": "our DFT code", "known_error": "In our tests on 61 crystals, our DFT code and VASP agreed within 0.05 eV on a centre and 1 point on a share nine times in ten, but another choice of orbitals often changes a share by 10 to 60% of itself, and typically moves a centre by 0.1 eV, or by 0.3 for an early metal's d and 0.7 for a metal's p."}, "notes": ["Our DFT code projects the states on free atoms' orbitals, made orthogonal by Löwdin's method, and our own script averages over energy, so counts and shares are approximate.", "A shell's centre is the mean energy of the middle 80% of its filled states, over all its element's atoms, and its marks are the means around their 10% and 90% points. Its count includes its share of the bonds, so a formally empty shell has one too.", "In our tests against measurement (in arXiv:1505.05245 and arXiv:2007.11150), r²SCAN put the d states of Zn and Cd 1.6 to 3.2 eV too high.", "Energies are from the Fermi level, and states are counted down to −12 eV, or −17 for La 5d and Zn 3d. A shell may have gaps between its marks, so its centre is a mean and needn't be a level. Weight in a distant band can pull a mark far out, and the centre too.", "Densities of states are of both spins, and are converged to about 5%, except beside narrow peaks and in dips. Those at the Fermi level are averaged over about 0.1 eV, so beside a steep edge they take in its tail.", "The d shell of La is wide enough to take in part of the neighbours' states, so its weight in the filled states and at the Fermi level can be too high.", "The f shell of La is empty in the free atom, so its count is mixed in from other states, and its weight in the filled states and at the Fermi level depends much on the projection.", "These states are calculated without spin–orbit coupling, which would split Pt 5d."], "caution": "Some of these results are doubtful; see the notes after them.", "structure": {"cell": {"a": 7.308, "b": 4.361, "c": 9.996}, "sites": [["La", "2a", 0, 0, 0], ["La", "2b", 0.5, 0, 0.1442], ["Pd", "2a", 0, 0, 0.2824], ["Pt", "2b", 0.5, 0, 0.8596], ["Zn", "4c", 0.1897, 0, 0.7148], ["Zn", "4c", 0.3086, 0, 0.4279]], "relaxed_in": "r²SCAN", "starting_structure": "a calculated one from the Open Quantum Materials Database"}, "values": {"filled_shells": {"La 5d": {"electrons_per_atom": 2.7, "centre_eV": -2.55, "lower_mark_eV": -5.9, "upper_mark_eV": -0.3}, "La 4f": {"electrons_per_atom": 0.2, "centre_eV": -1.86, "lower_mark_eV": -4.7, "upper_mark_eV": -0.2}, "Pd 4d": {"electrons_per_atom": 9.4, "centre_eV": -3.45, "lower_mark_eV": -4.7, "upper_mark_eV": -2.4}, "Pt 5d": {"electrons_per_atom": 9.1, "centre_eV": -3.53, "lower_mark_eV": -5.1, "upper_mark_eV": -2.2}, "Zn 3d": {"electrons_per_atom": 10.0, "centre_eV": -7.32, "lower_mark_eV": -7.6, "upper_mark_eV": -7.0}}, "states_at_the_fermi_level_per_eV_per_atom": 0.46, "mean_states_per_eV_per_atom_in_ranges_from_the_fermi_level": {"−1.5 to 0 eV": 0.44, "−0.3 to 0 eV": 0.5, "0 to 0.3 eV": 0.44, "0 to 1.5 eV": 0.5}, "shares_at_the_fermi_level_percent": {"La 5d": 44, "La 4f": 6, "Pt 5d": 4, "Pd 4d": 3, "Zn 3d": 1, "the rest": 41}, "states_at_the_fermi_level_per_eV_per_atom_of_its_element": {"La 5d": 0.81, "La 4f": 0.11, "Pd 4d": 0.12, "Pt 5d": 0.16, "Zn 3d": 0.008}}, "ground_state": {"method": "r²SCAN", "program": "our DFT code", "energy_above_hull_meV_per_atom": 12, "magnetic_order": "none"}, "notes_on_the_results": {"notes": ["Within 1.5 eV of the Fermi level the density of states, per eV and atom and averaged over about 0.1 eV, is highest (0.75) at +1.00 eV. It stays above half of that from −0.97 to +1.23 eV. Within 1.5 eV of the Fermi level it is lowest (0.25) at the upper end of that range.", "The rest of the states lies in shells that aren't named, such as most elements' outer s, or in no orbital, as between the atoms. At the Fermi level it is so large that the named shells are a poor description. Most metals' empty p shells aren't projected on, so their neighbours' counts and shares take in part of that weight."]}, "run_times": {"this_property": ["Our DFT code, r²SCAN single point with density of states (8 atoms, 405 k-points, 2,601-point k-mesh for the density of states): 42 s on 16 vCPUs (AMD EPYC)."]}}